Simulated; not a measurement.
{"step": "SiI2OH* → SiI2* + OH*", "face": "CsCl-type RuSi(110)", "about": "Part of a network of reactions for the thermal atomic layer deposition of RuSi on itself. The slab was cut from the crystal at rev-vdW-DF2's lattice (a = 2.931 Å), and is 6.3 Å thick, with its lowest 50% of atoms held and Ru and Si outermost. In rev-vdW-DF2 it had the lowest surface energy of 8 endings of 5 low-index faces that aren't polar, each in its smallest cell, at chemical potentials midway between those of the film's equilibria with its two neighbouring solids. In rev-vdW-DF2's tests of this slab with Cl, CO and an adatom, a finer k-mesh than the energies' moved an energy of adsorption by up to 0.03 eV (1.5%), a wider cell (where the site was the same) by 0.02 eV (1.1%), and more held layers by 0.04 eV (2.2%), where the percentages are of those energies' mean size. The film is taken to be this form of the crystal, though it may grow in another, or be amorphous.", "method": "Plane-wave PAW DFT in our DFT code. rev-vdW-DF2 made the structures and vibrations, from starts that learned potentials proposed, and r²SCAN+rVV10, optB88-vdW and RPBE are single points on those structures. optB88-vdW is close kin to rev-vdW-DF2, so their agreement shows little, and RPBE has no dispersion, so it binds large fragments too weakly. A star marks what is adsorbed. Each fragment is alone in its cell on a clean face, where a film that grows is crowded and rough. Energies are electronic, with no zero-point energy unless they say so. The slab is Ru32Si32, with its lowest 32 atoms held, in a cell of 0.97 nm² by 25 Å, with a dipole correction. Its k-mesh is 2×2 shifted for structures and 3×3 for energies, which are extrapolated from a Gaussian smearing of 0.2 eV. Each energy had a search for lower electronic states. rev-vdW-DF2's also tested for a magnet, and the other methods have spin only where it found one. Wavenumbers are with the slab held still, so by the reduced mass the stretch of a bond to one of its atoms is too low, by up to about half where that atom is much the lighter. Reactants and products are each at their lowest found, and apart, from runs that aren't among those timed here. Atoms count as bonded within 1.22 times the sum of their covalent radii plus 0.1 Å, and hollows of different stacking aren't told apart.", "search": "The learned potential PET-MAD began 18 scans and 40 guesses with the bonds half made, and refined the lowest, which it also tried at 24 other places. Another learned potential climbed from 32 copies of the lowest tops. DFT tried 4 of the lowest paths, and a lower one may exist. Moves between sites and conformers are taken to be faster than the step. One calculator jumped between all these structures, which is the likely cause of any warning on its trajectory's energy.", "known_errors": ["Against 15 barriers of small molecules on Ru, Rh, Ir and NiAl, derived from measurements (three are those of functionals that match molecular beams, one of them RPBE), the mean absolute error was 0.41 eV (46% of the mean size) in rev-vdW-DF2, 0.50 (55%) in r²SCAN+rVV10, 0.35 (39%) in optB88-vdW and 0.16 (18%) in RPBE. On average rev-vdW-DF2 put the 7 from the gas 0.56 eV (77%) too low, the 5 splittings on the surface 0.29 eV (31%) too low and the 3 recombinations 0.28 eV (22%) too high. In rev-vdW-DF2, 29 differences between them of over 0.2 eV (0.87 on average) were 58% off, and 86% had the right sign. So rev-vdW-DF2 missed our pass mark (0.2 eV and 25%, with differences under 50% off and 85% right in sign). RPBE met it. Trends between faces are barely tested. No measured case had a halogen, a precursor or a large ligand, or was on Mo or a silicide.", "A random 162 steps were searched again on PET-MAD alone, about three times as hard and from another seed. In rev-vdW-DF2 its top was over 0.1 eV lower (about 14% of a typical barrier) in 24, and that much higher in 11. Only 10 of the lower ones were converged saddles that lead to the products, and those were at most 0.5 eV lower.", "As a test of the program alone, VASP made r²SCAN+rVV10 single points on the same structures for 1099 steps of smaller fragments without spin. Its barriers differed from our DFT code's by a mean 0.004 eV (0.6% of their mean size), and by at most 0.03."], "outcome": "The top is a saddle that was converged on DFT's forces, with a negative curvature along its mode. DFT relaxations from its two sides gave the structures before and after it. Those could stop at 0.05 eV/Å, so either may be a shelf and no true minimum.", "top_above_the_reactants_eV": {"rev-vdW-DF2": 1.24, "r²SCAN+rVV10": 1.42, "optB88-vdW": 1.1, "RPBE": 1.09, "range": "0.33 eV, 27% of their mean size (0.32 eV without RPBE)"}, "reaction_energy_eV": {"rev-vdW-DF2": 1.17, "r²SCAN+rVV10": 1.43, "optB88-vdW": 1.02, "RPBE": 1.21, "range": "0.41 eV, 34% of their mean size (0.41 eV without RPBE)", "signs": "agree"}, "rates": {"about": "By transition-state theory, at kT/h over the highest in free energy of the top and the two sides, with no tunnelling, diffusion or count of equivalent paths. Where two fragments meet, a constant is per site, and is to be multiplied by both coverages. The adsorbate's atoms vibrate harmonically on a rigid slab, with imaginary modes and those under 50 cm⁻¹ raised to that, which understates the entropy of what is loosely bound.", "°C": [200, 300, 400], "forward": {"rev-vdW-DF2_zero_point_change_to_the_top_eV": -0.01, "rev-vdW-DF2_prefactor_over_the_top_at_300_°C_per_s": "2.5e+12", "log10_rate_constant_per_s": {"rev-vdW-DF2": [-0.7, 1.6, 3.2], "r²SCAN+rVV10": [-2.6, 0.0, 1.9], "optB88-vdW": [0.8, 2.8, 4.3], "RPBE": [0.7, 2.9, 4.3], "range": [3.4, 2.9, 2.4], "range_without_RPBE": [3.4, 2.8, 2.4]}}, "backward": {"rev-vdW-DF2_zero_point_change_to_the_top_eV": 0.01, "rev-vdW-DF2_prefactor_over_the_top_at_300_°C_per_s": "1.2e+12", "log10_rate_constant_per_s": {"rev-vdW-DF2": [11.2, 11.3, 11.4], "r²SCAN+rVV10": [12.1, 12.0, 12.0], "optB88-vdW": [11.1, 11.3, 11.4], "RPBE": [13.0, 13.0, 12.9], "range": [1.9, 1.7, 1.5], "range_without_RPBE": [1.0, 0.7, 0.6]}}}, "in_rev-vdW-DF2": {"apart": {"SiI2OH*": "Si to 1 Ru; I to 1 Ru (×2)", "SiI2*": "I to 1 Ru (×2); Si to 1 Ru", "OH*": "O to 1 Si"}, "along_the_path": {"before": {"eV_against_the_top_on_the_structures_mesh": -1.04, "parting_O1–Si3_Å": 1.65, "bonded": "Si to 1 Ru; I to 1 Ru"}, "top": {"eV_against_the_top_on_the_structures_mesh": 0.0, "parting_O1–Si3_Å": 2.64, "bonded": "O to 1 Si; Si to 1 Ru; I to 1 Ru"}, "after": {"eV_against_the_top_on_the_structures_mesh": -0.06, "parting_O1–Si3_Å": 3.71, "bonded": "O to 1 Si; Si to 1 Ru and 1 Si; I to 1 Ru"}}, "at_the_top": {"bonds_to_the_slab_Å": {"O1–Si(s)": [1.72], "Si3–Ru(s)": [2.25], "I4–Ru(s)": [2.83]}, "own_bonds_Å": {"O1–H2": 0.97, "Si3–I4": 2.59, "Si3–I5": 2.46}, "bader_charge_e": -0.44, "bader_charges_e": {"O1": -1.38, "H2": 0.56, "Si3": 1.08, "I4": -0.3, "I5": -0.41}, "work_function_eV": {"clean": 5.14, "with_it": 4.54}, "d_band_centre_of_the_bonded_atoms_when_clean_eV": -1.33, "largest_move_of_a_slab_atom_Å": 0.64, "wavenumbers_cm-1": "79i 24 27 44 68 85 109 126 160 277 294 441 562 846 3640", "structure_Å": "O1 0.00 0.00 2.35; H2 0.51 -0.65 2.86; Si3 -0.83 2.50 2.18; I4 0.84 4.39 2.78; I5 -2.28 2.21 4.15; Si(s) 0.07 -0.16 0.63; Ru(s) -0.79 2.17 -0.04; Ru(s) 0.86 4.62 -0.04"}}, "notes": ["In RPBE the top lies below the reactants or the products, so the barrier is only the rise to the higher of those."], "run_times": ["a search for a fragment's poses with the learned potential PET-MAD (69 atoms): 406 s on 16 vCPUs (AMD EPYC).", "a search for a step's saddles with the learned potential PET-MAD (69 atoms): 1,419 s on 16 vCPUs (Intel Xeon).", "rev-vdW-DF2 search for a saddle and its ends in our DFT code, with the learned potential PET-MAD choosing the steps, 2 runs (69 atoms): 286 to 518 s each on 16 vCPUs (AMD EPYC).", "rev-vdW-DF2 relaxation of a slab in our DFT code (64 atoms): 22 s on 16 vCPUs (AMD EPYC).", "rev-vdW-DF2 single point on a slab in our DFT code, with a search for lower electronic states, 3 runs (64 to 69 atoms): 13 to 1,669 s each on 16 vCPUs (AMD EPYC, Intel Xeon).", "r²SCAN+rVV10 single point on a slab in our DFT code, with a search for lower electronic states, 2 runs (64 to 69 atoms): 79 to 532 s each on 16 vCPUs (AMD EPYC, Intel Xeon).", "optB88-vdW single point on a slab in our DFT code, with a search for lower electronic states, 2 runs (64 to 69 atoms): 22 to 39 s each on 16 vCPUs (AMD EPYC).", "RPBE single point on a slab in our DFT code, with a search for lower electronic states, 2 runs (64 to 69 atoms): 19 to 30 s each on 16 vCPUs (AMD EPYC).", "searches for saddles and their ends with a learned potential, and not DFT (69 atoms): 24 s on one shared H100.", "rev-vdW-DF2 force constants of an adsorbate by finite differences in our DFT code (69 atoms): 262 s on 16 vCPUs (AMD EPYC)."]}